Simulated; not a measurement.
{"formula": "LiPtGa2", "space_group": "Fm-3m", "property": "plasma frequency and Fermi velocity", "method": {"name": "r²SCAN", "program": "The DFT code and BoltzTraP2 26.3.1", "known_error": "In our tests on 28 metals, its plasma frequencies missed the measured ones by 13% in the median and were mostly too high, most of all in the magnets Fe and FeSn, at 1.7 and 2.6 times the measured."}, "notes": ["BoltzTraP2 interpolated the bands from 120 irreducible k-points. The sums over the Fermi surface are at 300 K, without spin–orbit coupling. The plasma frequency is Drude's, unscreened. All electrons are taken to have one mean free path λ, which isn't calculated. Correlations that make electrons heavier are left out."], "values": {"plasma_frequency_eV": 7.44, "rms_fermi_velocity_1e5_m_per_s": 11.9, "resistivity_times_mean_free_path_1e-16_ohm_m2": 10.9}, "structure": {"cell": {"a": 6.103}, "sites": [["Li", "4a", 0, 0, 0], ["Pt", "4b", 0.5, 0.5, 0.5], ["Ga", "8c", 0.25, 0.25, 0.25]], "relaxed_in": "r²SCAN", "starting_structure": "a measured one from the Crystallography Open Database"}, "ground_state": {"method": "r²SCAN", "program": "dft", "energy_above_hull_meV_per_atom": 14, "magnetic_order": "none"}, "notes_on_the_results": {"notes": ["On their own k-mesh, these sums have 0.21 states per eV and atom at the Fermi level."]}, "run_times": {"this_property": ["r²SCAN single point with band energies, 3 runs (4 atoms, 9×9×9 k-mesh): from 8 s (bands at 56 k-points) to 9 s (bands at 320 k-points) on 4 vCPUs (AMD EPYC), summing to 26 s.", "BoltzTraP2, band interpolation and Boltzmann transport, 2 runs (4 atoms, 3 bands): 7 s (56 irreducible k-points) and 8 s (120 irreducible k-points) on 4 vCPUs (Intel Xeon).", "Together these used 2.7 vCPU-minutes."]}}